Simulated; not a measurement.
{"formula": "CaLaFeSbO6", "space_group": "P1", "property": "Mössbauer parameters", "of": {"nucleus": "121Sb"}, "method": {"name": "r²SCAN", "program": "dft", "known_error": "In our tests its isomer shifts missed 16 measured ones by 0.5 mm/s on average, and its quadrupole couplings missed 83 measured ones of various elements, three of them Sb's, by 10% in the median."}, "notes": ["The parameters are for atoms at rest. Velocities are for the γ ray of 37.13 keV. They are calculated without the U, on the structure and in the magnetic order that r²SCAN+U gave. The coupling is eQVzz, for the ground level's tabulated quadrupole moment Q of −543 mb (Stone, IAEA, INDC(NDS)-0833, 2021). A site's number counts its element's sites in the structure's order.", "The hyperfine field rests on the calculated magnetic order, leaves out its orbital and dipolar parts, and isn't given as a value. At Sb in Pd₂MnSb it was 15% too large (Phys. Rev. C 13, OSTI 7362589).", "The isomer shift is against InSb, from the density at the nucleus by a straight line that is fitted to the measured shifts of 16 sites. In our tests that line put InSb itself at +0.47 mm/s, and not at zero. How well it ranks similar crystals hasn't been tested.", "Spin–orbit coupling is left out, which can move the gradients at and beside Sb. In our tests it moved some heavy elements' by next to nothing, and Bi's in Bi₂Se₃ by over half.", "The gradients are those of the magnetic state, whose order, uneven filling of the orbitals or slight distortion can give a site a gradient or an asymmetry that the structure's symmetry forbids.", "The remaining notes are on the crystal's structure and ground state.", "In our tests on oxides, the gap in r²SCAN with a U missed measured ones by 0.5 eV on average, and was about as often too wide as too narrow.", "r²SCAN+U can choose the wrong magnetic order, or give one to a crystal that really has none."], "caution": "The crystal's structure or ground state is in some doubt; see the notes after the results.", "structure": {"cell": {"a": 5.555, "b": 5.691, "c": 8.011, "alpha": 90.35, "beta": 90.38, "gamma": 91.66}, "sites": [["Ca", "1a", 0, 0, 0], ["Ca", "1a", 0.4909, 0.3951, 0.4963], ["La", "1a", 0.0164, 0.903, 0.4952], ["La", "1a", 0.5282, 0.4922, 0.9955], ["Fe", "1a", 0.0116, 0.4474, 0.2477], ["Fe", "1a", 0.5119, 0.9473, 0.7467], ["Sb", "1a", 0.0128, 0.4461, 0.7458], ["Sb", "1a", 0.5088, 0.9494, 0.245], ["O", "1a", 0.1054, 0.411, 0.9843], ["O", "1a", 0.208, 0.1707, 0.6902], ["O", "1a", 0.2272, 0.1438, 0.2922], ["O", "1a", 0.305, 0.6474, 0.6974], ["O", "1a", 0.3141, 0.6569, 0.2977], ["O", "1a", 0.4106, 0.9192, 0.0079], ["O", "1a", 0.5991, 0.9827, 0.4839], ["O", "1a", 0.7108, 0.2373, 0.1976], ["O", "1a", 0.7257, 0.2396, 0.7941], ["O", "1a", 0.7947, 0.7578, 0.1978], ["O", "1a", 0.8252, 0.7278, 0.8039], ["O", "1a", 0.908, 0.4774, 0.5096]], "relaxed_in": "r²SCAN+U (U = 2.5 eV on Fe)", "starting_structure": "a calculated one from the Materials Project"}, "values": {"sites": {"Sb1": {"isomer_shift_mm_per_s": 7.71, "quadrupole_coupling_mm_per_s": -1.38, "Vzz_1e21_V_per_m2": 3.15, "asymmetry": 0.29, "Vzz_axis": "at 89° to its shortest bond (to O)", "contact_hyperfine_field_T": null}, "Sb2": {"isomer_shift_mm_per_s": 7.78, "quadrupole_coupling_mm_per_s": -1.83, "Vzz_1e21_V_per_m2": 4.16, "asymmetry": 0.48, "Vzz_axis": "towards a neighbouring O", "contact_hyperfine_field_T": null}}, "mean_isomer_shift_mm_per_s": 7.75}, "ground_state": {"method": "r²SCAN+U", "program": "dft", "energy_above_hull_meV_per_atom": 21, "magnetic_order": "antiferromagnetic"}, "notes_on_the_results": {"notes": ["At Sb1 the calculation gives a contact hyperfine field of size 2.4 T.", "At Sb2 the calculation gives a contact hyperfine field of size 10.2 T.", "By Löwdin's projections, Sb1's valence shell holds 0.98 s and 1.81 p electrons, of which the p orbital along the axis of Vzz holds 0.60 electrons, and the two across it 0.61 each on average; Sb2's valence shell holds 0.97 s and 1.81 p electrons, of which the p orbital along the axis of Vzz holds 0.60 electrons, and the two across it 0.61 each on average. These counts move charge from anions to cations, so they compare only between sites with like neighbours, and to about 0.03 electron. In our tests an imbalance of under 0.2 electron followed the gradient poorly. In a few test crystals an s electron was worth about −19 mm/s of shift, and a p electron +1.", "The remaining notes are on the crystal's structure and ground state.", "The electrons with a U may settle in several states, and this is the lowest that a search found in this cell."]}, "run_times": {"this_property": ["r²SCAN single point, 3 runs (40 atoms, spin-polarised): from 78 s (16 k-points) to 5.4 min (90 k-points) on 16 vCPUs, summing to 11 min.", "r²SCAN single point with electric field gradients (40 atoms, 90 k-points, spin-polarised): 3.9 min on 16 vCPUs (AMD EPYC).", "Together these used 4.1 vCPU-hours."]}}